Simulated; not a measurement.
{"formula": "CsLiPuCl5", "space_group": "C2/c", "property": "relaxed structure and formation energy", "method": {"name": "r²SCAN+U (U = 1 eV on Pu)", "program": "dft", "known_error": "On 18 oxides and halides of Np and Pu in our tests, each left out of the fit of its elements' energies, it missed measured formation enthalpies by 0.04 eV per atom on average, but, partly against estimated enthalpies, it put some halides 0.05 to 0.27 too low."}, "notes": ["A learned potential took the relaxation's first steps, and DFT finished it. No distortion of lower symmetry was looked for, except any that an order of spins or orbitals brings, so the crystal may be unstable against one.", "The values with spin–orbit coupling rest on a further run, with no atom moved and the spins started along c. All the others leave it out.", "The hull is built from a list of measured and predicted phases of these elements, in the same method. Most of those were relaxed by a learned potential and then loosely by DFT, which in a few left the potential's cell as it was.", "The energies of the metals with a U, and of O₂, F₂ and Cl₂, each have a shift that is fitted to measured formation enthalpies.", "The density takes Pu's mass number as 244.", "A label such as Cl1 counts that element's sites, in the structure's order.", "The formation energy is relative to bcc Cs, bcc Li, Pu's fitted energy and Cl₂'s fitted energy.", "Our list of phases has no other structure of this formula, so none was compared.", "The moments on plutonium are the spins alone, without the orbital moment, which opposes the spin and is usually as large or larger. The real moments on plutonium, and their order, may be quite different, or they may vanish. With five 5f electrons plutonium's real moment is about 1 μB at most, and with six it is zero, so a larger spin here doesn't mean a larger real moment.", "Plutonium has no stable isotope, so this crystal is radioactive.", "The formation energy isn't corrected for spin–orbit coupling.", "In our tests on NpO₂ and PuO₂, the gap in r²SCAN+U was 0.9 to 1.4 eV too narrow (against the measured gaps in McCleskey et al., J. Appl. Phys. 113, 013515, 2013).", "With spin–orbit coupling a gap in r²SCAN+U is usually too narrow, so it needn't be nearer the real one than the gap without.", "r²SCAN+U can choose the wrong magnetic order, or give one to a crystal that really has none."], "caution": "Some of these results are doubtful; see the notes after them.", "values": {"formation_energy_eV_per_atom": -2.307, "energy_above_hull_meV_per_atom": 28, "band_gap_eV": 1.87, "gap_is_direct": true, "least_direct_gap_eV": 1.87, "density_g_per_cm3": 3.45, "volume_Å3_per_atom": 33.8, "magnetic_order": "ferromagnetic", "kind_of_order_is_decided_in_this_method": false, "net_moment_μB_per_formula_unit": 5.0, "band_gap_with_spin_orbit_eV": 1.76, "dimensions_of_bonding": 3, "is_polar": false, "nearest_neighbours_Å": {"Li–Cl": 2.4, "Pu–Cl": 2.73, "Cs–Cl": 3.38}, "neighbours": {"Cs": "7 Cl at 3.38 to 3.86 Å [2 more Cl at 4.57 Å]", "Li": "4 Cl (2 at 2.40 and 2 at 2.45 Å) [LiCl₄ tetrahedron, angles 104 to 114°]", "Pu": "6 Cl (4 at 2.73 and 2 at 2.74 Å) [PuCl₆ octahedron, angles 87 to 93°]", "Cl1": "2 Pu at 2.74 Å (140° apart) and 1 Cs at 3.38 Å", "Cl2": "1 Li at 2.40 Å, 1 Pu at 2.73 Å and 2 Cs at 3.46 and 3.86 Å", "Cl3": "1 Li at 2.45 Å, 1 Pu at 2.73 Å and 1 Cs at 3.45 Å"}, "lowest_mixture_of_other_formulas": [{"formula": "Cs3PuCl6", "space_group": "C2/c", "share_of_atoms": 0.417, "formation_energy_eV_per_atom": -2.399, "structure_is_by_analogy": true}, {"formula": "PuCl3", "space_group": "P6_3/m", "share_of_atoms": 0.333, "formation_energy_eV_per_atom": -2.461, "structure_is_from": "the Materials Project"}, {"formula": "LiCl", "space_group": "Fm-3m", "share_of_atoms": 0.25, "formation_energy_eV_per_atom": -2.059, "structure_is_from": "the Materials Project"}], "energy_above_that_mixture_meV_per_atom": 28}, "structure": {"cell": {"a": 9.155, "b": 12.411, "c": 10.304, "beta": 112.5}, "sites": [["Cs", "4e", 0, 0.347, 0.25], ["Li", "4e", 0, 0.6935, 0.25], ["Pu", "4a", 0, 0, 0], ["Cl", "4e", 0, 0.075, 0.25], ["Cl", "8f", 0.0973, 0.201, 0.6044], ["Cl", "8f", 0.1981, 0.4245, 0.9159]], "relaxed_in": "r²SCAN+U (U = 1 eV on Pu)", "before_relaxation": {"source": "a calculated one from the Alexandria database", "space_group": "C2/c", "cell": {"a": 9.339, "b": 12.525, "c": 10.374, "beta": 113.98}, "sites": [["Cs", "4e", 0, 0.3412, 0.25], ["Li", "4e", 0, 0.6937, 0.25], ["Pu", "4a", 0, 0, 0], ["Cl", "4e", 0, 0.0667, 0.25], ["Cl", "8f", 0.0918, 0.201, 0.6019], ["Cl", "8f", 0.2005, 0.4281, 0.9098]]}}, "notes_on_the_results": {"notes": ["Through its 4 Cl, Li shares corners with 4 Pu. Through its 6 Cl, Pu shares corners with 4 Li and 2 Pu (Pu–Cl–Pu 140°). That count leaves out Cs.", "The magnetic order is undecided, since the lowest states are too close to rank with confidence.", "Occupations of the f shells' natural orbitals, out of 1 for each spin, with U = 1 eV on Pu: Pu, majority 1.00, 0.99 × 4, 0.07, 0.06 and minority 0.04 × 2, 0.03, 0.02, 0.01 × 2, 0.00. These 5f orbitals are found without spin–orbit coupling, which would mix them, so the real states are combinations of them.", "The electrons with a U may settle in several states, and this is the lowest that a search found in this cell.", "The band gap is direct, at the zone-boundary point k = (0, 1, 0). Both edges of the gap belong to the majority spin. The valence bands are as high at Γ, to within 0.01 eV. Here k is in the reciprocal axes of the conventional cell."]}, "run_times": {"relaxation_and_ground_state": ["The learned potential PET-OMat, first guess at the structure, which DFT may not use (16 atoms): 10 s on 4 vCPUs (AMD EPYC).", "r²SCAN+U single point, 9 runs (16 atoms, spin-polarised): from 36 s (12 k-points, light settings) to 3.4 min (3×3×3 k-mesh) on 4 vCPUs (Intel Xeon), summing to 12 min.", "r²SCAN+U single point, 10 runs (spin-polarised): from 17 s (16 atoms, 3×3×3 k-mesh, light settings) to 4.4 min (32 atoms, 48 k-points) on 16 vCPUs, summing to 15 min.", "r²SCAN+U search for the lowest filling of the orbitals, 2 runs (16 atoms, 9 k-points, spin-polarised, light settings): 68 s to 2.0 min each on 4 vCPUs (Intel Xeon).", "r²SCAN+U relaxation (16 atoms, 3×3×3 k-mesh, spin-polarised, 8 steps): 4.5 min on 16 vCPUs (Intel Xeon).", "r²SCAN+U single point with band energies, 3 runs (16 atoms, spin-polarised): from 41 s (12 k-points, bands at 12 k-points) to 1.7 min (96 k-points, bands at 51 k-points) on 16 vCPUs (Intel Xeon), summing to 3.8 min.", "r²SCAN+U+SOC single point with band energies, 2 runs (16 atoms, 12 k-points): 5.0 min (bands at 12 k-points) and 25 min (with a search for the band edges over many further k-points) on 16 vCPUs (Intel Xeon).", "Together these used 15 vCPU-hours."]}}